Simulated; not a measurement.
{"formula": "Zn0.625Mg0.375GeO3", "space_group": "R-3", "property": "random alloy", "of": {"alloy": "Zn1-xMgxGeO3", "x": 0.375}, "method": {"name": "r²SCAN on a special quasirandom cell of 120 atoms, at 0 K and without the entropy of mixing; the gap is HSE06's without spin–orbit coupling, self-consistent on one k-point, plus what a dense mesh adds in the end members, and with degenerate band edges averaged", "program": "The DFT code, and icet 4.0 for the arrangement", "known_error": "In our tests on crystals other than halides to which it gave 4 to 6 eV, HSE06 missed 14 measured band gaps by 0.4 eV on average, nearly always too narrow, and 28 edges of absorption by as much, either way; in 15 alloys, mostly of tetrahedral semiconductors, its bowing was 0.2 eV off on average."}, "notes": ["The distances are means over each shared site's 6 nearest atoms.", "The formation energy is relative to hcp Mg, hcp Zn, diamond Ge and O₂ molecules.", "Coordinates of k are in the reciprocal axes of the conventional cell."], "structure": {"cell": {"a": 4.957, "c": 13.824}, "sites": [[{"Zn": 0.625, "Mg": 0.375}, "6c", 0, 0, 0.136], ["Ge", "6c", 0, 0, 0.3446], ["O", "18f", 0.0159, 0.3763, 0.9234]], "relaxed_in": "r²SCAN", "starting_structure": "one between the relaxed ZnGeO3 and MgGeO3, both begun in the structure of ZnGeO3, which is a calculated one from the Materials Project"}, "values": {"band_gap_eV": 4.85, "band_gap_with_spin_orbit_eV": 4.85, "gap_type": "indirect", "valence_top_at": "near k = (0.3, −0.13, 0.26)", "conduction_bottom_at": "Γ", "least_direct_gap_eV": 5.1, "bowing_at_this_x_eV": 0.59, "end_members_gaps_in_this_structure_eV": {"ZnGeO3": 4.42, "MgGeO3": 5.94}, "mixing_energy_meV_per_atom": -1.0, "interaction_parameter_eV_per_shared_site": -0.021, "formation_energy_eV_per_atom": -1.977, "density_g_per_cm3": 5.78, "volume_Å3_per_atom": 9.8, "volume_above_vegards_law_percent": 0.0, "mean_nearest_neighbour_distances_Å": {"Zn–O": 2.14, "Mg–O": 2.11}}, "ground_state": {"method": "r²SCAN", "program": "dft", "energy_above_hull_meV_per_atom": 17}, "notes_on_the_results": {"notes": ["Among measured and predicted phases the hull is of MgZnGeO4 (P4_122), GeO2 (P4_2/mnm) and Zn2GeO4 (P4_122), and lies 18 meV per atom below the end members in this structure, from which the mixing energy is taken.", "The structure is the supercell's average, in ZnGeO3's symmetry, and the atoms lie up to 0.08 Å from its sites. A learned potential took the relaxation's first steps, and DFT finished it.", "The Zn₂GeO₄ on the hull lies 8 meV per atom below a measured form, which is in space group R-3 (COD 9014631)."]}, "run_times": {"this_property": ["r²SCAN single point, 2 runs (10 atoms): 12 s (98 k-points, spin-polarised) and 21 s (432 k-points) on 4 vCPUs (AMD EPYC).", "r²SCAN relaxation (10 atoms, 98 k-points, 6 steps): 7 s on 4 vCPUs (Intel Xeon 6975P-C).", "r²SCAN single point with band energies, 3 runs (10 atoms, 98 k-points): from 5 s (bands at 22 k-points) to 12 s (bands at 139 k-points) on 4 vCPUs (AMD EPYC), summing to 23 s.", "The learned potential PET-MAD, first guess at the structure, which DFT may not use (10 atoms): 19 s on 4 vCPUs (AMD EPYC).", "r²SCAN single point, 4 runs (10 atoms): from 5 s (96 k-points) to 6 s (432 k-points) on 4 vCPUs (AMD EPYC), summing to 22 s.", "r²SCAN relaxation (10 atoms, 100 k-points, 4 steps): 6 s on 4 vCPUs (AMD EPYC).", "r²SCAN relaxation (120 atoms, 2×2×2 k-mesh, 4 steps): 61 s on 16 vCPUs (AMD EPYC).", "r²SCAN single point with band energies, 4 runs (10 atoms): from 3 s (12 k-points, bands at 4 k-points) to 11 s (100 k-points, bands at 139 k-points) on 4 vCPUs (AMD EPYC), summing to 22 s.", "r²SCAN single point with band energies (120 atoms, 1 k-point, bands at 10 k-points): 37 s on 16 vCPUs (AMD EPYC).", "The learned potential PET-MAD, relaxations of the shaken end members, with the choice of their supercell (120 atoms): 38 s on 4 vCPUs (Intel Xeon).", "HSE06 single point with band energies, 4 runs (10 atoms, bands at 4 k-points): from 12 s to 16 s (both of those: 4×4×4 k-mesh) on 16 vCPUs (AMD EPYC), summing to 55 s.", "icet and the learned potential PET-MAD, search for a special quasirandom structure, and its relaxation to start DFT from (120 atoms): 32 s on 4 vCPUs (Intel Xeon).", "r²SCAN+SOC single point with band energies, 2 runs (10 atoms, 12 k-points, bands at 4 k-points): 6 s each on 4 vCPUs (AMD EPYC).", "HSE06 single point with unfolded bands (120 atoms, 1 k-point, bands at 4 k-points): 25 min on 16 vCPUs (AMD EPYC).", "Together these used 7.6 vCPU-hours.", "Its runs, timed or not, include those on its pure end members."]}}